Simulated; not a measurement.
{"formula": "Li6ZnBr8", "space_group": "Fm-3m", "property": "spin–orbit splittings at the band edges", "method": {"name": "r²SCAN with spin–orbit coupling", "program": "dft", "known_error": "In our tests on 11 semiconductors with no atom heavier than tellurium, r²SCAN's split-off energies were typically 5% under the measured ones (in Carrier and Wei, arXiv:cond-mat/0403409), while its gaps are usually too narrow, and its spin splittings have had only one test against measurement (Sakano et al., arXiv:1205.3005)."}, "notes": ["The bands, and so the gap, were made self-consistent with spin–orbit coupling, with no atom moved.", "The crystal has an inversion, which with time reversal keeps every level twofold, so no band's spins are split.", "Coordinates of k are in the reciprocal axes of the conventional cell.", "The remaining notes are on the crystal's structure and ground state.", "The gap of a halide in r²SCAN is typically 25 to 35% too narrow, by our tests."], "values": {"r²SCAN_gap_without_the_coupling_eV": 3.95, "r²SCAN_gap_with_the_coupling_eV": 3.87, "valence_top_at": "near k = (0.17, 0.17, 0.17)", "conduction_bottom_at": "Γ", "valence_spin_splitting_meV": 0, "valence_spin_splitting_coefficient_α_eV_Å": 0, "conduction_spin_splitting_meV": 0, "conduction_spin_splitting_coefficient_α_eV_Å": 0}, "structure": {"cell": {"a": 10.936}, "sites": [["Li", "24d", 0, 0.25, 0.25], ["Zn", "4a", 0, 0, 0], ["Br", "8c", 0.25, 0.25, 0.25], ["Br", "24e", 0.2407, 0, 0]], "relaxed_in": "r²SCAN", "starting_structure": "a calculated one from the Alexandria database"}, "ground_state": {"method": "r²SCAN", "program": "dft", "energy_above_hull_meV_per_atom": 18, "magnetic_order": "none"}, "notes_on_the_results": {"notes": ["Without the coupling, neither edge is a threefold level that lies clear of the other bands, so no split-off energy is given."]}, "run_times": {"this_property": ["r²SCAN+SOC single point with band energies (15 atoms, 3×3×3 k-mesh, with a search for the band edges over many further k-points): 6 s on 16 vCPUs (Intel Xeon)."]}}